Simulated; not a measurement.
{"formula": "Gd3Mg3Hg2Zn", "space_group": "P-62m", "property": "Mössbauer parameters", "of": {"nucleus": "155Gd"}, "method": {"name": "r²SCAN", "program": "dft", "known_error": "In our tests its isomer shifts missed 17 measured ones by 0.02 mm/s on average, of a range of 0.7."}, "notes": ["The parameters are for atoms at rest. Velocities are for the γ ray of 86.5 keV. The coupling is eQVzz, for the ground level's tabulated quadrupole moment Q of +1270 mb (Stone, IAEA, INDC(NDS)-0833, 2021).", "The isomer shift is against a source in SmPd₃, from the density at the nucleus by a straight line that is fitted to the measured shifts of 17 sites. Thirteen of those sites are in closely related silicides, and none is in an oxide. In our tests on three metals, Vzz was 0.4 to 1.6 times the measured one.", "Spin–orbit coupling is left out, which can move the gradients at and beside Gd and Hg. In our tests it moved some heavy elements' by next to nothing, and Bi's in Bi₂Se₃ by over half.", "The gradients are those of the magnetic state, whose order, uneven filling of the orbitals or slight distortion can give a site a gradient or an asymmetry that the structure's symmetry forbids.", "A range runs over a site's atoms, which the magnetic state makes differ.", "The remaining notes are on the crystal's structure and ground state.", "r²SCAN can choose the wrong magnetic order in a metal."], "caution": "The crystal's structure or ground state is in some doubt; see the notes after the results.", "values": {"sites": {"Gd": {"isomer_shift_mm_per_s": 0.37, "quadrupole_coupling_mm_per_s": {"from": 3.6, "to": 3.8}, "Vzz_1e21_V_per_m2": {"from": 8.17, "to": 8.63}, "asymmetry": 0.51, "Vzz_axis": "at right angles to c (towards a neighbouring Zn)"}}}, "structure": {"cell": {"a": 7.812, "c": 4.145}, "sites": [["Gd", "3f", 0.4099, 0, 0], ["Mg", "3g", 0.7588, 0, 0.5], ["Hg", "2d", "1/3", "2/3", 0.5], ["Zn", "1a", 0, 0, 0]], "relaxed_in": "r²SCAN", "starting_structure": "a calculated one from the Open Quantum Materials Database"}, "ground_state": {"method": "r²SCAN", "program": "dft", "energy_above_hull_meV_per_atom": 0, "magnetic_order": "antiferromagnetic"}, "notes_on_the_results": {"notes": ["No hyperfine field is given, since in our tests at Eu and Gd its contact part was 3 to 8 times the whole measured field.", "The remaining notes are on the crystal's structure and ground state.", "In its magnetic order, a distortion strains the crystal by up to 0.4% and shifts atoms by up to 0.02 Å, which is averaged out in the structure that is given."]}, "run_times": {"this_property": ["r²SCAN single point with electric field gradients, 2 runs (18 atoms, spin-polarised): 1.8 min (240 k-points) and 3.5 min (432 k-points) on 16 vCPUs (Intel Xeon)."]}}